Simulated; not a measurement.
{"formula": "NpO2Cl2", "space_group": "Pnma", "property": "refractive index and optical absorption", "method": {"name": "r²SCAN by independent particles, moved to HSE06's gap, without excitons, local fields, phonons or spin–orbit coupling", "program": "dft", "known_error": "We have no test on magnets, and in our tests on 54 other crystals with direct gaps over 1.2 eV, it missed the refractive index measured below the gap by 3% on average."}, "notes": ["Spin–orbit coupling, which is left out, splits a partly filled f shell, and may change the gap and this spectrum markedly.", "The onsets share the error of HSE06's gap. We have no test on such magnets, and in our tests on four magnetic dioxides of actinides HSE06 missed the measured gap by 0.3 eV on average.", "Coordinates of k are in the reciprocal axes of the conventional cell.", "The remaining notes are on the crystal's structure and ground state.", "A partly filled 5f shell has several states in r²SCAN, and a calculation can end in one that is up to 0.1 eV per atom above the lowest, with another gap and another ranking of the magnetic orders.", "The ground state's moments on neptunium are the spins alone, without the orbital moments that spin–orbit coupling brings. The real moments on neptunium, and their order, may be quite different, or they may vanish.", "r²SCAN puts the filled 5f levels of neptunium too high and the empty ones too low, so the real gap may be much wider than r²SCAN's, as it was by 1.5 to 2 eV in our tests of three dioxides.", "With spin–orbit coupling a gap in r²SCAN is usually too narrow, so it needn't be nearer the real one than the gap without.", "r²SCAN can choose the wrong magnetic order, or give one to a crystal that really has none."], "caution": "Some of these results are doubtful; see the notes after them.", "values": {"refractive_index_at_long_wavelengths": 2.01, "electronic_permittivity": 4.06, "refractive_index_at_589_nm": 2.13, "refractive_index_at_589_nm_by_polarisation": {"along a": 1.99, "along b": 2.41, "along c": 1.98}, "birefringence_at_long_wavelengths": 0.286, "birefringence_at_589_nm": 0.428, "abbe_number": null, "onset_of_direct_absorption_at_1_per_μm_eV": 2.73, "onset_above_band_gap_eV": 0.03, "onset_of_direct_absorption_at_10_per_μm_eV": 3.14, "direct_absorption_at_589_nm_per_μm": 0, "efficiency_of_an_ideal_solar_cell_0.5_μm_thick_by_direct_absorption_percent": 5.5}, "structure": {"cell": {"a": 5.796, "b": 8.385, "c": 8.814}, "sites": [["Np", "4c", 0.0758, 0.25, 0.0739], ["O", "4c", 0.308, 0.25, 0.9516], ["O", "4c", 0.3417, 0.25, 0.2923], ["Cl", "8d", 0.1745, 0.5588, 0.1276]], "relaxed_in": "r²SCAN", "starting_structure": "a guess, made by putting other elements into another crystal's structure, and relaxing or resizing it with learned potentials"}, "ground_state": {"method": "r²SCAN", "program": "dft", "energy_above_hull_meV_per_atom": 0, "magnetic_order": "antiferromagnetic"}, "notes_on_the_results": {"notes": ["Every transition is moved up by 1.65 eV, which makes the least direct gap 2.70 eV, as in HSE06. That is also its band gap.", "The transition across r²SCAN's least direct gap, at the zone-boundary point k = (0.5, 0, 0), is forbidden or nearly so: its Kane energy 2|p|²/m is under 0.01 eV. No transition at that point up to 3.0 eV higher has a mean Kane energy of 1 eV.", "The polarisations' onsets lie close together: their spread, from where one reaches 1 per μm to where all do, is 0.08 eV.", "Up to 10 eV, the mean ε₂, smoothed by 0.1 eV, has 5 peaks, of which the lowest in energy and the most prominent are 4.3 at 3.5 eV, 4.1 at 4.1 eV, 1.5 at 5.7 eV and 3.7 at 9.2 eV.", "The mean index rises by 0.1360 from 656 to 486 nm, for an Abbe number of 8.3, which doesn't count, since the crystal absorbs at or near those wavelengths.", "Sunlight (AM1.5G) offers 4.0 mA/cm² above the band gap of 2.70 eV, of which a film 500 nm thick on a mirror, with no reflection at its front, absorbs 2.5. With only the radiative loss of a perfect absorber with that gap, a film's efficiency would be 5.5%. That is as uncertain as the absorption near the edge.", "The shift exceeds the gap that it corrects, so the strength of the absorption near the edge is uncertain. Where that absorption is strong, the index is uncertain too, even at long wavelengths. In a magnet one shift for all transitions is crude, and those within an ion's own shell, which colour many such crystals, are missing. With Np, spin–orbit coupling could lower the edge by anything from almost nothing to about 1.2 eV, and no value from this spectrum is corrected for that. If p, d or f levels of Np form a band edge, spin–orbit coupling mixes them, which can brighten a weak or forbidden transition, though not one that parity forbids. r²SCAN misplaces the f levels of Np, so the transitions from or to them are unreliable."]}, "run_times": {"this_property": ["HSE06 single point with band energies, 2 runs (20 atoms, 16 k-points, bands at 3 k-points, spin-polarised): 4.1 to 5.0 min each on 16 vCPUs (Intel Xeon).", "PBEsol+U single point, 2 runs (20 atoms, 8 k-points, spin-polarised): 27 to 41 s each on 4 vCPUs (Intel Xeon).", "PBEsol+U search for the lowest filling of the orbitals (20 atoms, 8 k-points, spin-polarised, light settings): 6.4 min on 4 vCPUs (Intel Xeon).", "r²SCAN single point with independent-particle optics, 2 runs (20 atoms, 90 k-points, spin-polarised): 44 s (1 k-point for the optics, 77 empty bands) and 8.7 min (129 empty bands, k·p interpolation between the k-points) on 16 vCPUs (AMD EPYC).", "Together these used 5.5 vCPU-hours."]}}